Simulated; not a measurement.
{"formula": "Cs2KLiTe2", "space_group": "Ibam", "property": "spin–orbit splittings at the band edges", "method": {"name": "r²SCAN with spin–orbit coupling", "program": "dft", "known_error": "In our tests on 11 semiconductors with no atom heavier than tellurium, r²SCAN's split-off energies were typically 5% under the measured ones (in Carrier and Wei, arXiv:cond-mat/0403409), while its gaps are usually too narrow, and its spin splittings have had only one test against measurement (Sakano et al., arXiv:1205.3005)."}, "notes": ["The bands, and so the gap, were made self-consistent with spin–orbit coupling, with no atom moved.", "The crystal has an inversion, which with time reversal keeps every level twofold, so no band's spins are split.", "Coordinates of k are in the reciprocal axes of the conventional cell.", "The remaining notes are on the crystal's structure and ground state.", "The gap in r²SCAN+rVV10 is typically 20 to 30% too narrow, by our tests.", "With spin–orbit coupling a gap in r²SCAN+rVV10 is usually too narrow, so it needn't be nearer the real one than the gap without."], "values": {"r²SCAN_gap_without_the_coupling_eV": 2.72, "r²SCAN_gap_with_the_coupling_eV": 2.51, "valence_top_at": "zone-boundary point k = (0, 1, 0)", "conduction_bottom_at": "Γ", "valence_spin_splitting_meV": 0, "valence_spin_splitting_coefficient_α_eV_Å": 0, "conduction_spin_splitting_meV": 0, "conduction_spin_splitting_coefficient_α_eV_Å": 0}, "structure": {"cell": {"a": 7.791, "b": 16.601, "c": 7.502}, "sites": [["Cs", "8j", 0.2491, 0.3294, 0], ["K", "4a", 0, 0, 0.25], ["Li", "4b", 0.5, 0, 0.25], ["Te", "8j", 0.2089, 0.5988, 0]], "relaxed_in": "r²SCAN+rVV10", "starting_structure": "a calculated one from the Alexandria database"}, "ground_state": {"method": "r²SCAN+rVV10", "program": "dft", "energy_above_hull_meV_per_atom": 40, "magnetic_order": "none"}, "notes_on_the_results": {"notes": ["Without the coupling, neither edge is a threefold level that lies clear of the other bands, so no split-off energy is given."]}, "run_times": {"this_property": ["r²SCAN single point, 2 runs (12 atoms): 12 s (3×3×3 k-mesh) and 21 s (75 k-points) on 4 vCPUs (Intel Xeon).", "r²SCAN single point with band energies (12 atoms, 3×3×3 k-mesh, bands at 46 k-points): 13 s on 16 vCPUs (Intel Xeon).", "r²SCAN single point with band energies (12 atoms, 3×3×3 k-mesh, bands at 14 k-points): 23 s on 4 vCPUs (Intel Xeon).", "r²SCAN+SOC single point with band energies (12 atoms, 3×3×3 k-mesh, with a search for the band edges over many further k-points): 8 s on 16 vCPUs (AMD EPYC).", "Together these used 9.3 vCPU-minutes."]}}